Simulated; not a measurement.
{"formula": "Cd2GeSiAs4", "space_group": "I-4", "property": "vacancy", "of": {"defect": "Si vacancy", "ends_as": "As on Si's site beside a vacancy of As", "charge": 0}, "method": {"name": "r²SCAN+rVV10 supercell, relaxed in a fixed cell", "program": "dft", "known_error": "In 25 pure metals the vacancy's energy was 0.3 eV from the measured one on average and up to 1.1 eV off, and five vacancies other than O's in compounds with a gap were 0.2 to 1.1 eV too low; no alloy or metallic compound was checked, and of magnetic compounds only two oxides, whose O vacancies were 0.3 and 0.9 eV too high."}, "notes": ["It is in a supercell of 64 atoms that repeats every 11.9 Å.", "In the compound the chemical potential of Si is at most its element's, and wherever it is lower, the vacancy costs less by as much.", "Only the neutral defect was calculated, though in a crystal with a gap a charged one may cost less."], "caution": "Some of these results are doubtful; see the notes after them.", "values": {"formation_energy_with_its_atom_put_in_its_element_eV": 1.98, "element_as": "Si (space group Fd-3m)", "change_of_net_moment_muB": 0.0}, "structure": {"cell": {"a": 5.927, "c": 11.061}, "sites": [["Cd", "2a", 0, 0, 0], ["Cd", "2c", 0, 0.5, 0.25], ["Ge", "2b", 0, 0, 0.5], ["Si", "2d", 0, 0.5, 0.75], ["As", "8g", 0.2158, 0.2557, 0.6278]], "relaxed_in": "r²SCAN+rVV10", "starting_structure": "a calculated one from the Open Quantum Materials Database"}, "ground_state": {"method": "r²SCAN+rVV10", "program": "dft", "energy_above_hull_meV_per_atom": 0, "magnetic_order": "none"}, "notes_on_the_results": {"notes": ["With no atom moved, it would take 4.02 eV in a run without spin, and perhaps far less with spin.", "Relaxing moves the nearest atoms: 4 As by between 2.12 Å inwards and 0.12 Å outwards. One As atom moves into the empty site and leaves its own, so the defect is an antisite beside a vacancy of As. The distances that shorten by 0.4 Å or more, to under 3.6 Å, are 3 As–As from 3.85 to 2.46 Å and 1 Cd–Ge from 4.05 to 3.00 Å.", "The crystal's gap in r²SCAN+rVV10 is 0.65 eV, and the vacancy leaves no level deep in it, and no free electrons or holes.", "A learned potential (PET-OMat) gave DFT its first guess. It also pushed the atoms around this vacancy to look for other minima, and the lowest that it reached in that way led DFT to the form that counts. Such a search can miss a still lower one. Five further starting structures for DFT had a new bond or two between the vacancy's anions, or one anion moved into the empty site. Those gave no clearly lower form. Also relaxed: the same site from its first guess, 0.99 eV higher (its largest move is As's 0.63 Å and its shortest new contact is As–As at 2.61 Å).", "The remaining notes are on the crystal's structure and ground state.", "At its size, the gap in r²SCAN+rVV10 is typically 20 to 40% too narrow, by our tests, and can be under half the real one."]}, "run_times": {"this_property": ["The learned potential PET-OMat, relaxations of a supercell with a vacancy (63 atoms, 1 defect position): 39 s on 16 vCPUs (Intel Xeon).", "r²SCAN+rVV10 relaxation in a fixed cell, 9 runs (9 k-points): from 80 s (63 atoms, 9 steps) to 3.1 min (63 atoms, 11 steps) on 16 vCPUs (Intel Xeon), summing to 20 min.", "r²SCAN+rVV10 single point, 18 runs (63 atoms): from 44 s to 2.8 min (both of those: 9 k-points, spin-polarised) on 16 vCPUs, summing to 27 min.", "r²SCAN+rVV10 single point (8 atoms, 72 k-points): 12 s on 4 vCPUs (Intel Xeon 6975P-C).", "Together these used 13 vCPU-hours.", "Its runs, timed or not, include those on the perfect crystal, but not any shared ones behind its element's energy."]}}